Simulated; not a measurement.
{"formula": "CaLa2H8", "space_group": "Immm", "property": "electric field gradients and quadrupole couplings", "method": {"name": "r²SCAN", "program": "dft", "known_error": "In our tests on 74 crystals, 83 quadrupole couplings of various elements lay typically 10% from the measured ones, and within 25% four times in five, though small ones can be far off."}, "notes": ["The gradients are for atoms at rest. Vzz is the tensor's principal value of largest size. A coupling is the size of eQVzz/h, for the isotope's tabulated quadrupole moment Q (Stone, IAEA, INDC(NDS)-0833, 2021). A site's number counts its element's sites in the structure's order.", "Our tests had no ²H.", "The remaining notes are on the crystal's structure and ground state.", "The gap in r²SCAN is typically 20 to 30% too narrow, by our tests."], "structure": {"cell": {"a": 4.007, "b": 5.33, "c": 11.939}, "sites": [["Ca", "2a", 0, 0, 0], ["La", "4i", 0, 0, 0.324], ["H", "4h", 0, 0.2335, 0.5], ["H", "4j", 0.5, 0, 0.1905], ["H", "8l", 0, 0.2639, 0.1486]], "relaxed_in": "r²SCAN", "starting_structure": "a calculated one from the Alexandria database"}, "values": {"sites": {"Ca": {"Vzz_1e21_V_per_m2": 1.6, "asymmetry": 0.07, "isotope": "43Ca", "quadrupole_coupling_size_MHz": 1.58, "highest_NQR_line_MHz": 0.339}, "La": {"Vzz_1e21_V_per_m2": -5.38, "asymmetry": 0.43, "Vzz_axis": "along a", "isotope": "139La", "quadrupole_coupling_size_MHz": 26.8, "highest_NQR_line_MHz": 5.64}, "H1": {"Vzz_1e21_V_per_m2": 0.128, "asymmetry": 0.16, "isotope": "2H", "quadrupole_coupling_size_MHz": 0.0088, "highest_NQR_line_MHz": 0.007}, "H2": {"Vzz_1e21_V_per_m2": -0.084, "asymmetry": 0.37, "isotope": "2H", "quadrupole_coupling_size_MHz": 0.0058, "highest_NQR_line_MHz": 0.0049}, "H3": {"Vzz_1e21_V_per_m2": -0.128, "asymmetry": 0.3, "isotope": "2H", "quadrupole_coupling_size_MHz": 0.0089, "highest_NQR_line_MHz": 0.0073}}}, "ground_state": {"method": "r²SCAN", "program": "dft", "energy_above_hull_meV_per_atom": 6, "magnetic_order": "none"}, "run_times": {"this_property": ["r²SCAN single point with electric field gradients (11 atoms, 320 k-points): 14 s on 4 vCPUs (Intel Xeon)."]}}